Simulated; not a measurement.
{"film": "amorphous In–Ga–Zn oxide (In:Ga:Zn = 2:1:1)", "defect": "one added H", "method": "Plane-wave PAW DFT in VASP 6.6.1, with the potentials In_d, Ga_d_GW, Zn, O and H, at 450 eV, in a periodic amorphous cell of about 72 metal atoms, made self-consistent at the one k-point (¼, ¼, ¼). Each run begins with a rough one in PBEsol, which in a charged cell gives a BRMIX warning, as it starts from neutral atoms. Every run is a single point at a structure that r²SCAN relaxed in our DFT code, in a cell that a learned potential had quenched. A defect's structure is a minimum from a search about one site. It needn't be the lowest there, nor its charge the stable one. The cell has one defect for about 100 O, and a uniform background cancels any charge. Its O are matched to the perfect film's by the least movement, which also names any vacant site, and a distance from the defect is from the nearest of that site and its H. r²SCAN and LAK are meta-GGAs, and HSE06 is a screened hybrid. A quadrupole coupling, as NMR sees it, is C_Q = eQV_zz/h, where V_zz is the largest principal value in size of the electric field gradient at the nucleus, with the atoms at rest and no spin. η is that tensor's asymmetry, from 0 to 1, and near 1 the sign of C_Q means little. Q is 2.85783 for ²H, −25.58 for ¹⁷O, 772 for ¹¹⁵In, 107 for ⁷¹Ga and 122 for ⁶⁷Zn, in mb (Pyykkö, Mol. Phys. 116, 1328, 2018), the last good to 8%. The cores are frozen, so their polarisation is left out. The atoms described are any H, any hydroxyl's O, the nearest metal to any H on metal and, where electrons are trapped, the nearby metal or pair of metals whose spheres gain most s electrons in r²SCAN. Beside an H, those must also match the metals that hold the electrons in our DFT code. If that leaves no O or no metal, the most changed one is added, which is that within 4 Å whose 1s level the defect moves most, up or down. In, Ga and Zn count as bonded to O within 2.65, 2.35 and 2.5 Å, and to H within 2.45, 2.2 and 2.25, and H to O within 1.3.", "film's_making": "The film is modelled by 8 cubic, periodic and stoichiometric cells of 171 atoms, with no surface and no hydrogen of their own. A learned potential cooled each from a melt, at 10 K/ps from 1,900 to 700 K, at no pressure. r²SCAN relaxed the cells to zero pressure, though a cube keeps a shear stress of about 1 GPa, and aged them: it put a vacancy (neutral, and +2) or a proton at each O, or a hydride beside each metal atom, relaxed, undid that and relaxed again, and kept any form that was over 0.04 eV lower with no O–O or metal–metal bond. A wider search can still find lower ones. A sputtered or ALD film isn't made so, and its structure may differ.", "known_errors": "Against PySCF's r²SCAN with all electrons in 11 small molecules, the gradients at In, Ga and Zn were on average 10 to 12% too small with the usual potentials, and 2 to 4% with semicore ones, which free the next s and p shells. With either they were about 4% too small at O, and 3% too large at H. In four cells of amorphous InGaZnO₄, semicore potentials raised In's by 10%, Ga's by 9% and Zn's by 4%. No value here is corrected for that. In five defects' cells with the usual potentials, a cutoff of 600 eV or four k-points moved an element's in r²SCAN by under 1% on average. No larger cell was tried, and no second code has repeated a film.", "lab_check": "Against seven measured couplings of Zn, Ga and O in crystalline oxides and hydroxides, r²SCAN's median miss was 20%, which misses our bar of 15%, LAK's 20% and HSE06's 18%. r²SCAN's were 20 to 26% too small at three Ga, 43% at the one Zn, and up to 17% too large at three O. With semicore potentials, which we tried afterwards, its median miss was 18%. We found none at In or H, or in a film.", "series": "Quadrupole couplings: added H atoms in amorphous In–Ga–Zn oxide (In:Ga:Zn = 2:1:1)", "cell": {"name": "cell 1, site 106", "atoms_with_no_defect": "In36 Ga18 Zn18 O99", "side_Å": 13.07, "film's_density_g/cm³": 6.1}, "charge": "+1", "hydrogen_is": "a hydroxyl", "atoms_within_4_Å_of_the_defect_or_described_below,_by_their_numbers_in_this_cell,_xyz_in_Å": "H 171: 0.00 0.00 0.00; O 162: -0.73 0.19 -0.61; O 114: -0.95 -0.10 2.19; In 26: -2.51 -0.24 0.73; In 23: -0.86 2.51 0.07; In 13: 0.10 0.21 -2.64; O 86: 1.18 2.37 0.30; Zn 54: 1.99 -1.96 0.55; O 93: 0.24 2.27 -2.08; Ga 45: -0.72 -1.96 2.44; O 80: 1.02 -2.33 2.06; O 170: 3.18 -0.86 -0.28; O 160: -2.15 -2.29 1.31; O 152: -2.90 1.91 0.48; O 99: 0.35 -2.05 -2.83; O 136: 2.12 0.10 -3.08; Ga 41: 2.00 2.91 -1.44; O 134: -3.67 -0.90 -0.89; In 24: -0.59 1.35 3.64; O 137: 1.90 -3.45 -0.65; O 116: -1.22 3.04 2.30", "nuclei": [{"nucleus": "²H of atom 171", "is": "a hydroxyl's H", "neighbours_(and_how_many_O_each_metal_has)": "nearest O at 0.970 and 2.39 Å; its O has In at 2.20 Å (5 O), In at 2.27 Å (6 O), In at 2.42 Å (6 O)", "C_Q_MHz": {"r²SCAN": 0.292, "LAK": 0.292, "HSE06": 0.294}, "η": {"r²SCAN": 0.04, "LAK": 0.04, "HSE06": 0.04}}, {"nucleus": "¹⁷O of atom 162", "is": "a hydroxyl's O", "neighbours_(and_how_many_O_each_metal_has)": "In at 2.20 Å (5 O), In at 2.27 Å (6 O), In at 2.42 Å (6 O); H at 0.970 Å", "from_the_defect_Å": 0.97, "in_the_perfect_film": "In at 2.07 Å (5 O), In at 2.12 Å (6 O), In at 2.15 Å (6 O)", "moved_from_there_Å": 0.14, "in_the_perfect_film_in_r²SCAN": {"C_Q_MHz": -5.16, "η": 0.91}, "C_Q_MHz": {"r²SCAN": -6.21, "LAK": -6.51, "HSE06": -6.17}, "η": {"r²SCAN": 0.84, "LAK": 0.74, "HSE06": 0.87}}, {"nucleus": "¹¹⁵In of atom 23", "is": "the most changed metal within 4 Å", "neighbours": "O at 2.05, 2.14, 2.17, 2.32, 2.42 and 2.42 Å; nearest metal Zn at 3.19 Å", "from_the_defect_Å": 2.65, "in_the_perfect_film": "O at 2.07, 2.15, 2.19, 2.23, 2.35 and 2.51 Å; nearest metal In at 3.12 Å", "moved_from_there_Å": 0.21, "in_the_perfect_film_in_r²SCAN": {"C_Q_MHz": 224, "η": 0.93}, "C_Q_MHz": {"r²SCAN": -327, "LAK": -324, "HSE06": -347}, "η": {"r²SCAN": 0.65, "LAK": 0.64, "HSE06": 0.64}}], "other_atoms_within_4_Å": {"columns": "the atom (and its neighbours), its distance from the defect in Å, C_Q in MHz in the perfect film in r²SCAN, the same here in r²SCAN, LAK and HSE06, and η here in r²SCAN", "rows": ["O 114 (In2Ga) 2.39 5.07 4.30 3.87 4.57 0.20", "In 26 (6 O) 2.62 122 143 142 152 0.80", "In 13 (5 O) 2.65 -250 -104 -100 -109 0.82", "O 86 (In2Ga) 2.66 4.16 3.70 3.31 3.93 0.60", "Zn 54 (3 O) 2.84 57.3 60.3 60.9 61.2 0.40", "O 93 (In3Ga) 3.09 3.66 3.53 3.36 3.62 0.17", "Ga 45 (4 O) 3.21 -15.0 16.1 16.1 16.6 0.93", "O 80 (InGaZn) 3.27 5.57 6.00 5.57 6.22 0.07", "O 170 (In2Zn) 3.31 4.76 4.33 4.04 4.50 0.21", "O 160 (In2GaZn) 3.40 2.12 2.16 1.90 2.39 0.81", "O 152 (In3Zn) 3.51 2.44 2.74 2.69 2.85 0.41", "O 99 (InGa2Zn) 3.51 2.59 2.58 2.36 2.75 0.92", "O 136 (InGaZn) 3.74 5.18 5.07 4.64 5.33 0.82", "Ga 41 (5 O) 3.81 7.2 6.8 6.7 7.1 0.53", "O 134 (InGa2) 3.88 5.22 5.24 4.81 5.48 0.61", "In 24 (6 O) 3.93 207 201 198 211 0.71", "O 137 (GaZn2) 3.99 -4.71 -4.72 -4.46 -4.91 0.80", "O 116 (In3Zn) 4.00 -3.45 -3.52 -3.40 -3.66 0.51"]}, "run_times": ["r²SCAN ground state, with core levels and field gradients, in VASP, 2 runs (171 to 172 atoms): 571 to 657 s each on 16 vCPUs (AMD EPYC).", "LAK ground state, with core levels and field gradients, in VASP (172 atoms): 1,067 s on 16 vCPUs (AMD EPYC).", "HSE06 ground state, with core levels and field gradients, in VASP (172 atoms): 3,999 s on 16 vCPUs (Intel Xeon)."]}